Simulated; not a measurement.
{"formula": "HgZnS2", "space_group": "Pmn2_1", "property": "effective masses", "method": {"name": "r²SCAN without spin–orbit coupling or phonons, as the bare bands' conductivity masses, averaged over each edge's carriers at 300 K", "program": "The DFT code and BoltzTraP2 26.3.1"}, "notes": ["A carrier's mass is the harmonic mean over directions.", "The distance to the next band is the least at one k-point, among the states within 0.1 eV of the edge."], "caution": "Some of these results are doubtful; see the notes after them.", "values": {"electron_mass_mₑ": 0.14, "electron_masses_by_direction_mₑ": {"along a": 0.13, "along b": 0.13, "along c": 0.15}, "electron_density_of_states_mass_mₑ": 0.13, "effective_density_of_conduction_states_at_300_K_per_cm3": 1.2e+18, "conduction_bottom_at": "Γ", "distance_to_the_next_conduction_band_eV": 1.08, "hole_mass_mₑ": 0.58, "hole_masses_by_direction_mₑ": {"along a": 0.24, "along c": 1.9, "along b": 1.9}, "hole_density_of_states_mass_mₑ": 0.91, "effective_density_of_valence_states_at_300_K_per_cm3": 2.2e+19, "valence_top_at": "Γ", "distance_to_the_next_valence_band_eV": 0.2}, "structure": {"cell": {"a": 3.957, "b": 7.012, "c": 6.495}, "sites": [["Hg", "2a", 0, 0.1002, 0], ["Zn", "2a", 0, 0.4212, 0.4962], ["S", "2a", 0, 0.1066, 0.6062], ["S", "2a", 0, 0.4409, 0.1331]], "relaxed_in": "r²SCAN", "starting_structure": "a calculated one from the Alexandria database"}, "ground_state": {"method": "r²SCAN", "program": "dft", "energy_above_hull_meV_per_atom": 39, "magnetic_order": "none"}, "notes_on_the_results": {"notes": ["The gap of these bands, 0.89 eV, is well under HSE06's with spin–orbit coupling, 1.49, so a light band's mass is probably too light.", "The remaining notes are on the crystal's structure and ground state.", "Another structure of this formula, one built by analogy in space group P-4m2, lies 5 meV per atom below the crystal.", "Without spin–orbit coupling, a narrow gap in r²SCAN of a compound of Sb, Te, Hg or Tl can be too wide as well as too narrow."], "on_the_method": {"known_error": "These bands' gap is far from HSE06's, which our tests don't cover, and a light band's mass can then be off by a factor of two or more."}}, "run_times": {"this_property": ["r²SCAN single point with band energies, 3 runs (8 atoms, 128 k-points): from 17 s (bands at 115 k-points) to 24 s (bands at 114 k-points) on 4 vCPUs (AMD EPYC), summing to 64 s.", "r²SCAN single point with band energies, 3 runs (8 atoms, 128 k-points): from 8 s (bands at 164 k-points) to 12 s (bands at 320 k-points) on 16 vCPUs (AMD EPYC), summing to 32 s.", "BoltzTraP2, band interpolation and Boltzmann transport (8 atoms, 4 bands, 432 irreducible k-points): 22 s on 4 vCPUs (AMD EPYC).", "Together these used 14 vCPU-minutes."]}}